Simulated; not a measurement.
{"formula": "Sr3PtAg3", "space_group": "C2/m", "property": "Bader charges", "method": {"name": "r²SCAN, with Bader's analysis of the density", "program": "our DFT code", "known_error": "In our tests on over 100 crystals, our DFT code's and VASP's mean charges of an element differed by 0.01 e in the median, and by about 0.3 e at most, in perchlorates, where our DFT code's match a calculation with all the electrons."}, "notes": ["Sites are numbered by element in the order of the structure's list, and are given only where an element's atoms differ by 0.05 e or more.", "A Bader charge is not an oxidation state: in a salt it's usually smaller, and in an alloy it also counts how the atoms share the space.", "Our own script averages the atoms' charges, and gives any maximum of the density on a bond between two like atoms of a non-metal or metalloid to those atoms.", "Electrons between the atoms, as in an electride, count as an atom's unless the density has a maximum there.", "The values leave out spin–orbit coupling."], "values": {"mean_charges_e": {"Sr": 1.35, "Pt": -1.33, "Ag": -0.91}, "charges_of_unlike_sites_e": {"Sr1": 1.41, "Sr2": 1.3, "Sr3": 1.34, "Ag1": -0.5, "Ag2": -1.22, "Ag3": -1.01}, "mean_basin_volumes_Å3": {"Sr": 21.7, "Pt": 33.0, "Ag": 34.1}}, "structure": {"cell": {"a": 11.594, "b": 4.453, "c": 16.584, "beta": 110.45}, "sites": [["Sr", "4i", 0.0814, 0, 0.4061], ["Sr", "4i", 0.1018, 0, 0.9222], ["Sr", "4i", 0.2611, 0, 0.2383], ["Pt", "4i", 0.242, 0, 0.6297], ["Ag", "4i", 0.3847, 0, 0.4428], ["Ag", "4i", 0.393, 0, 0.9227], ["Ag", "4i", 0.4542, 0, 0.7685]], "relaxed_in": "r²SCAN", "starting_structure": "a calculated one from the Alexandria database"}, "ground_state": {"method": "r²SCAN", "program": "our DFT code", "energy_above_hull_meV_per_atom": 58, "magnetic_order": "none"}, "run_times": {"this_property": ["Our DFT code, r²SCAN single point with Bader charges (14 atoms, 225 k-points): 13 s on 16 vCPUs (AMD EPYC)."]}}